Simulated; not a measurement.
{"material": "amorphous SiO₂/largely crystalline HfO₂ with an oxide layer of 75% Y and 25% W", "family": "dipole layers between amorphous silica and largely crystalline hafnia", "design": {"dopant": "Y", "codopant": "W", "share": 25}, "added_cations_1e14_per_cm2": {"W": 1.81, "Y": 5.44}, "method": "Learned potentials made this structure. NEP89 quenched the two films, and PET-MAD relaxed them, and then, with every mass set to 25 u, melted the middle of the stack at 5000 K, held it at 3200 K for 4.5 ps, cooled it to 1400 K in 9 ps and then to 100 K, and relaxed it. r²SCAN at 500 eV (PAW, Γ point, dipole correction) then relaxed it for up to 12 steps, towards 0.12 eV/Å. Atoms tagged 0 stayed where the potentials put them, and those tagged 2 moved as one body. The undoped stacks' and crystalline oxides' values were calculated beforehand in the DFT code, with the same PAW files. A threshold shift is the vacuum step of a blank, which is the same stack with a layer of HfO₂, less this stack's.", "check_against_measurements": "This method missed its check: for six elements, differences between mean shifts were 0.32 V off, where 0.25 was allowed and predicting no change gives 0.44. That supports a large change's direction, and not its size. The other quantities are unchecked. No measured shift was compared for W. Measured with Y alone, in other stacks: −0.14 V for 0.1 nm of its oxide, and −0.22 V for 0.7 nm (Zheng et al., IEEE Transactions on Electron Devices, 2022).", "limits": "There is no silicon channel, gate metal or fixed charge, and the layer was put at the interface by hand. The potentials have no explicit long-range electrostatics. PET-MAD's energies favour large dipoles more than r²SCAN's do, so it probably exaggerates differences between layers. The slab's free faces can set its gap. The melt's height is fixed by an assumed volume for each oxide, which the added thickness mostly repeats.", "note": "This is one small glass. Its step scatters from glass to glass by 0.6 to 1.2 V, depending on the layer, so only the mean of many is a prediction. A state's shares are as the DFT code divides it among the atoms, and another division would give other shares.", "zero_of_the_shifts": "The blank only adds HfO₂ to HfO₂, which should shift nothing, yet its vacuum step lies 0.26 ± 0.05 V from that of the stack with no layer, for an unknown cause. So the zero of these shifts is unsure by about that much, and those from the blank were mostly more negative than the measured ones.", "threshold_shift_of_all_cells_V": {"mean": -0.401, "standard_error": 0.072, "cells": 128, "mean_from_the_stack_with_no_layer": -0.137}, "r2SCAN": {"vacuum_step_hafnia_less_silica_eV": -0.357, "slab_gap_eV": 3.272, "highest_filled_state_shares": {"Si": 0.0, "O": 0.95, "Hf": 0.05, "Y": 0.0, "W": 0.0}, "lowest_empty_state_shares": {"Si": 0.01, "O": 0.41, "Hf": 0.0, "Y": 0.01, "W": 0.57}, "threshold_shift_V": -1.116, "largest_force_left_eV_per_angstrom": 0.102, "dopants": {"W": {"effective_coordination_number": 3.9, "oxygen_bond_angstrom": 1.776, "share_of_its_oxygens_on_Si": 0.25, "share_of_its_oxygens_on_Hf": 0.25}, "Y": {"effective_coordination_number": 4.87, "oxygen_bond_angstrom": 2.237, "share_of_its_oxygens_on_Si": 0.29, "share_of_its_oxygens_on_Hf": 0.58}}, "Si_O_Si_bridges": 44, "oxygens_on_one_Si": 8, "O_O_bonds": 0}, "structure_from_the_learned_potentials": {"cell_angstrom": [10.5, 10.5, 30.0], "elements": "Si Si O O O O O Si O O Si O O O Si O O O Si O O Si Si O O O O Si O O O O Si O Si O Si O Si O O O O O Si O Si Si Si O O Si Si O O O O O O Si O O O O O Si O Si Si O Si O O O O Hf O Hf Hf Hf O O O O O O Hf Hf Hf O O O Hf Hf Hf O O O O O Hf O O O O Hf Hf O O Hf O Hf O O O Hf Hf O O O Hf Hf O O Hf O Hf Hf O Hf O Hf O O O O O O O O O O O O O Y O O O O O O O Y O Y O O O W Y Y W O O Y O", "tags": "00011101010000001100100100011011000111101101111110000000010110110001011022212212211211211212211211212222111122221212121212111122212211111111222211111111111111111111111", "positions_angstrom": [[7.484, 8.54, 6.373], [7.099, 0.85, 6.362], [1.597, 6.34, 6.031], [3.997, 2.038, 13.153], [5.376, 4.658, 12.278], [7.987, 0.238, 11.806], [4.735, 9.194, 9.04], [1.255, 9.479, 12.904], [6.748, 2.186, 5.495], [9.802, 2.043, 11.439], [2.865, 2.581, 6.498], [6.34, 3.605, 7.606], [8.898, 7.745, 6.42], [1.711, 3.65, 6.061], [1.023, 4.974, 6.672], [5.766, 0.5, 7.261], [3.708, 6.548, 11.341], [8.026, 4.31, 12.06], [5.43, 6.338, 6.137], [4.28, 2.982, 5.858], [6.419, 2.409, 11.291], [6.027, 9.98, 8.512], [9.657, 0.68, 8.192], [0.207, 4.188, 14.835], [5.428, 6.012, 7.752], [2.886, 7.628, 7.988], [1.308, 4.886, 8.274], [3.847, 4.962, 11.808], [1.221, 6.359, 10.576], [9.919, 5.189, 6.48], [6.614, 0.353, 9.698], [3.206, 7.79, 14.9], [6.574, 5.019, 8.388], [10.076, 2.051, 8.986], [5.82, 3.424, 6.065], [1.52, 2.904, 10.375], [6.571, 0.811, 11.235], [2.794, 4.83, 13.016], [2.318, 7.34, 11.22], [6.456, 7.503, 5.707], [3.545, 1.413, 10.53], [9.992, 4.53, 10.03], [7.07, 8.876, 7.921], [1.612, 7.888, 12.593], [6.62, 4.044, 11.409], [6.505, 4.747, 9.944], [3.975, 7.269, 16.227], [3.811, 0.834, 12.021], [9.463, 0.381, 11.158], [3.097, 2.569, 8.097], [2.08, 8.963, 5.902], [1.762, 10.338, 6.732], [2.645, 7.499, 6.383], [8.332, 1.097, 7.382], [2.472, 10.2, 8.176], [7.482, 9.965, 5.561], [10.321, 6.966, 8.431], [2.517, 8.693, 10.356], [4.007, 6.961, 5.694], [0.433, 5.717, 9.361], [2.645, 10.378, 12.666], [2.395, 1.121, 5.977], [9.474, 10.327, 9.598], [3.714, 4.063, 10.406], [0.201, 0.15, 7.061], [9.241, 6.435, 7.31], [7.943, 5.784, 8.001], [10.442, 2.972, 10.205], [3.154, 8.936, 8.91], [0.08, 10.031, 11.942], [2.998, 2.765, 9.749], [5.884, 4.93, 5.409], [5.598, 4.2, 22.575], [5.6, 7.7, 22.568], [8.126, 0.706, 22.769], [8.057, 9.526, 19.115], [8.123, 7.704, 22.766], [4.341, 0.7, 24.152], [5.356, 0.672, 20.3], [9.591, 4.202, 24.164], [2.871, 7.697, 22.759], [8.431, 9.588, 17.054], [8.462, 7.625, 15.175], [0.351, 0.713, 22.57], [1.399, 0.775, 19.012], [1.5, 5.82, 20.878], [4.343, 4.198, 24.157], [8.07, 2.535, 19.227], [10.056, 8.287, 16.799], [5.631, 2.452, 24.532], [0.323, 6.478, 16.371], [0.347, 4.2, 22.581], [9.592, 7.703, 24.153], [7.978, 5.972, 19.349], [0.16, 4.236, 20.49], [3.192, 2.446, 24.586], [1.519, 9.499, 20.879], [5.589, 2.787, 15.776], [0.383, 9.455, 24.515], [9.445, 7.713, 18.653], [1.76, 9.451, 23.048], [0.349, 7.699, 22.57], [2.875, 0.703, 22.761], [3.193, 9.448, 24.573], [9.465, 6.075, 20.721], [0.043, 0.712, 20.491], [5.292, 4.165, 20.39], [6.684, 0.737, 18.734], [8.442, 5.958, 24.585], [9.595, 0.704, 24.155], [5.602, 0.71, 22.573], [1.756, 2.45, 23.06], [6.751, 4.272, 19.049], [5.631, 9.451, 24.519], [3.951, 3.926, 18.842], [7.008, 5.952, 23.057], [2.758, 2.372, 19.306], [8.123, 4.203, 22.778], [8.207, 1.658, 14.437], [3.193, 5.953, 24.583], [5.475, 7.718, 20.498], [7.01, 9.455, 23.056], [1.511, 2.541, 20.929], [9.485, 2.527, 20.736], [2.552, 9.541, 19.014], [6.701, 2.393, 20.843], [4.34, 7.697, 24.147], [1.755, 5.947, 23.06], [8.444, 9.454, 24.584], [0.233, 7.686, 20.459], [0.382, 5.955, 24.531], [7.007, 2.454, 23.062], [4.198, 2.348, 20.75], [9.141, 0.761, 19.053], [6.733, 9.551, 20.862], [2.831, 1.707, 15.847], [4.214, 9.257, 20.241], [6.826, 7.709, 18.991], [6.742, 5.959, 20.977], [1.692, 7.683, 19.077], [8.444, 2.453, 24.591], [5.631, 5.952, 24.524], [0.383, 2.45, 24.534], [2.872, 4.199, 22.775], [8.524, 2.661, 17.19], [1.764, 5.833, 14.665], [3.877, 0.742, 18.757], [3.227, 5.861, 16.55], [4.348, 6.112, 20.144], [4.955, 0.183, 15.216], [1.261, 3.962, 18.643], [5.28, 0.129, 11.977], [8.087, 5.778, 17.164], [2.686, 5.74, 18.755], [1.153, 9.393, 17.192], [2.614, 9.793, 15.689], [9.493, 9.361, 20.602], [9.244, 4.342, 19.01], [0.867, 9.539, 14.448], [4.37, 1.829, 14.981], [7.486, 1.047, 16.244], [9.071, 3.299, 13.58], [7.336, 6.365, 15.66], [3.772, 8.45, 17.342], [5.596, 6.956, 15.895], [10.067, 4.287, 16.934], [7.579, 4.992, 14.627]]}, "structure_after_r2SCAN": {"cell_angstrom": [10.5, 10.5, 30.0], "elements": "Si Si O O O O O Si O O Si O O O Si O O O Si O O Si Si O O O O Si O O O O Si O Si O Si O Si O O O O O Si O Si Si Si O O Si Si O O O O O O Si O O O O O Si O Si Si O Si O O O O Hf O Hf Hf Hf O O O O O O Hf Hf Hf O O O Hf Hf Hf O O O O O Hf O O O O Hf Hf O O Hf O Hf O O O Hf Hf O O O Hf Hf O O Hf O Hf Hf O Hf O Hf O O O O O O O O O O O O O Y O O O O O O O Y O Y O O O W Y Y W O O Y O", "tags": "00011101010000001100100100011011000111101101111110000000010110110001011022212212211211211212211211212222111122221212121212111122212211111111222211111111111111111111111", "positions_angstrom": [[7.484, 8.54, 6.373], [7.099, 0.85, 6.362], [1.597, 6.34, 6.031], [4.116, 2.15, 12.995], [5.48, 4.668, 12.241], [8.052, 0.228, 11.798], [4.735, 9.194, 9.04], [1.356, 9.485, 12.924], [6.748, 2.186, 5.495], [9.91, 2.022, 11.433], [2.865, 2.581, 6.498], [6.34, 3.605, 7.606], [8.898, 7.745, 6.42], [1.711, 3.65, 6.061], [1.023, 4.974, 6.672], [5.766, 0.5, 7.261], [3.796, 6.56, 11.204], [8.136, 4.292, 11.996], [5.43, 6.338, 6.137], [4.28, 2.982, 5.858], [6.486, 2.399, 11.258], [6.027, 9.98, 8.512], [9.657, 0.68, 8.192], [0.543, 4.591, 14.713], [5.428, 6.012, 7.752], [2.886, 7.628, 7.988], [1.308, 4.886, 8.274], [3.966, 4.987, 11.741], [1.251, 6.377, 10.57], [9.919, 5.189, 6.48], [6.661, 0.338, 9.682], [3.639, 8.136, 14.633], [6.574, 5.019, 8.388], [10.076, 2.051, 8.986], [5.82, 3.424, 6.065], [1.562, 2.941, 10.347], [6.644, 0.802, 11.218], [2.941, 4.935, 12.961], [2.388, 7.33, 11.188], [6.456, 7.503, 5.707], [3.554, 1.383, 10.485], [10.027, 4.529, 10.039], [7.07, 8.876, 7.921], [1.751, 7.89, 12.604], [6.719, 4.028, 11.39], [6.548, 4.74, 9.934], [4.436, 7.652, 15.963], [3.888, 0.869, 11.985], [9.543, 0.383, 11.186], [3.097, 2.569, 8.097], [2.08, 8.963, 5.902], [1.762, 10.338, 6.732], [2.645, 7.499, 6.383], [8.332, 1.097, 7.382], [2.472, 10.2, 8.176], [7.482, 9.965, 5.561], [10.321, 6.966, 8.431], [2.525, 8.713, 10.361], [4.007, 6.961, 5.694], [0.446, 5.724, 9.366], [2.722, 10.445, 12.717], [2.395, 1.121, 5.977], [9.542, 10.325, 9.612], [3.795, 4.045, 10.374], [0.201, 0.15, 7.061], [9.241, 6.435, 7.31], [7.943, 5.784, 8.001], [10.481, 2.966, 10.195], [3.154, 8.936, 8.91], [0.158, 10.011, 11.979], [3.038, 2.764, 9.739], [5.884, 4.93, 5.409], [6.081, 4.673, 22.383], [6.084, 8.173, 22.376], [8.609, 1.18, 22.577], [8.573, 9.95, 18.951], [8.606, 8.178, 22.574], [4.825, 1.173, 23.96], [5.84, 1.133, 20.106], [10.074, 4.675, 23.972], [3.355, 8.17, 22.567], [8.92, 10.028, 16.869], [8.937, 8.042, 14.967], [0.834, 1.186, 22.379], [1.87, 1.265, 18.817], [1.984, 6.285, 20.676], [4.826, 4.671, 23.966], [8.542, 2.996, 19.067], [10.536, 8.759, 16.529], [6.115, 2.925, 24.34], [0.781, 6.892, 16.266], [0.83, 4.673, 22.389], [10.075, 8.176, 23.961], [8.462, 6.447, 19.163], [0.646, 4.704, 20.31], [3.675, 2.919, 24.395], [2.01, 9.989, 20.681], [5.978, 3.106, 15.465], [0.866, 9.928, 24.323], [9.93, 8.192, 18.462], [2.243, 9.924, 22.856], [0.832, 8.172, 22.378], [3.359, 1.176, 22.57], [3.676, 9.921, 24.381], [9.95, 6.546, 20.529], [0.525, 1.188, 20.305], [5.77, 4.645, 20.2], [7.156, 1.195, 18.531], [8.925, 6.431, 24.394], [10.078, 1.177, 23.964], [6.085, 1.183, 22.381], [2.239, 2.923, 22.869], [7.224, 4.743, 18.863], [6.114, 9.924, 24.328], [4.431, 4.404, 18.659], [7.491, 6.426, 22.866], [3.251, 2.845, 19.122], [8.606, 4.676, 22.586], [8.645, 1.892, 14.311], [3.676, 6.426, 24.392], [5.96, 8.183, 20.31], [7.493, 9.928, 22.864], [1.996, 3.014, 20.74], [9.966, 2.993, 20.556], [3.015, 10.031, 18.839], [7.183, 2.852, 20.65], [4.823, 8.171, 23.956], [2.238, 6.42, 22.868], [8.927, 9.927, 24.392], [0.723, 8.145, 20.259], [0.865, 6.428, 24.34], [7.491, 2.927, 22.871], [4.687, 2.816, 20.56], [9.611, 1.219, 18.877], [7.226, 10.015, 20.666], [3.223, 2.027, 15.75], [4.71, 9.716, 20.017], [7.302, 8.172, 18.793], [7.23, 6.434, 20.782], [2.206, 8.16, 18.907], [8.927, 2.926, 24.4], [6.114, 6.425, 24.332], [0.867, 2.923, 24.343], [3.355, 4.672, 22.583], [8.96, 3.112, 17.003], [2.112, 6.198, 14.564], [4.364, 1.212, 18.573], [3.694, 6.259, 16.337], [4.83, 6.584, 19.954], [5.284, 0.479, 14.997], [1.737, 4.426, 18.458], [5.335, 0.126, 11.938], [8.524, 6.222, 16.976], [3.166, 6.216, 18.563], [1.621, 9.847, 17.043], [3.005, 10.094, 15.472], [9.99, 9.823, 20.431], [9.703, 4.796, 18.849], [1.037, 9.506, 14.494], [4.704, 2.122, 14.788], [7.917, 1.433, 16.163], [9.377, 3.621, 13.567], [7.804, 6.793, 15.461], [4.216, 8.865, 17.04], [6.056, 7.376, 15.658], [10.535, 4.699, 16.815], [8.027, 5.418, 14.426]]}, "run_times": ["melt and quench of 2 cells with the learned potential PET-MAD, 64 runs (167 atoms): 2,083 to 6,681 s each on 4 vCPUs (AMD EPYC, Intel Xeon).", "r²SCAN relaxation, 128 runs (167 atoms): 107 to 625 s each on 16 vCPUs (AMD EPYC, Intel Xeon).", "HSE06 single point, 4 runs (167 atoms): 434 to 575 s each on 16 vCPUs (AMD EPYC)."]}